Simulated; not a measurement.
{"formula": "Lu5Si3", "space_group": "P6_3/mcm", "property": "relaxed structure and ground state", "method": {"name": "r²SCAN+D3", "program": "dft", "in_general": "The crystal is relaxed with density functional theory in a plane-wave PAW code, using r²SCAN+D3, with spin. That is r²SCAN, a meta-GGA functional, with the D3(BJ) correction for dispersion forces. DFT starts from a learned potential's guess (PET-MAD or PET-OMat) where that lies near the starting structure, and from the starting structure too where the guess goes far. A few collinear magnetic orders are tried wherever a moment survives, and the relaxation keeps the starting symmetry unless such an order lowers it. All this is at 0 K, for perfectly ordered crystals, without zero-point energy, spin–orbit coupling or a Hubbard U. D3 adds an attraction between pairs of atoms, whose strength goes by their elements and their numbers of neighbours. It is used with Becke–Johnson damping and without its three-body term. D4 has one, but its pair terms differ too, since they depend on charges and have other fitted numbers. In the binding between layers, chains or molecules, that difference outweighed the triples in about half of 38 crystals that we compared. For some elements the pairs' strength can change abruptly with the number of neighbours, which put steps of up to 75 meV per atom in the energies of their measured crystals as we scaled the cells. Such steps turned up with Cr, Mn, Fe, Co, Ni, Ge, Mo, Tc, Ru, Pd, In, Sn, W, Re, Tl and Pb, though seldom with some of them."}, "structure": {"cell": {"a": 8.15, "c": 6.084}, "sites": [["Lu", "4d", "1/3", "2/3", 0], ["Lu", "6g", 0.2416, 0, 0.25], ["Si", "6g", 0.6054, 0, 0.25]], "relaxed_in": "r²SCAN+D3", "starting_structure": "a measured one from the Crystallography Open Database", "before_relaxation": {"space_group": "P6_3/mcm", "cell": {"a": 8.2, "c": 6.142}, "sites": [["Lu", "4d", "1/3", "2/3", 0], ["Lu", "6g", 0.2412, 0, 0.25], ["Si", "6g", 0.6045, 0, 0.25]]}}, "values": {"volume_Å3_per_atom": 21.88, "density_g_per_cm3": 9.1, "formation_energy_eV_per_atom": -0.789, "band_gap_eV": 0.0, "magnetic_order": "none"}, "measured": ["Measured at an unlisted temperature: a = 8.200 Å and c = 6.142 Å (Zeitschrift für Naturforschung B 59, 969, 2004; COD 7222809). The relaxed volume is 2.1% smaller. In the measured cell, the relaxed fractional coordinates put every atom within 0.01 Å of its measured place."], "notes_on_the_results": {"notes": ["Relaxed Lu₅Si₃: space group P6_3/mcm, 16 atoms in the primitive cell, 21.88 Å³ per atom, 9.10 g/cm³", "Neighbours: Lu1 has 6 Si at 2.93 Å and 8 Lu (2 at 3.04 and 6 at 3.50 Å). Lu2 has 5 Si (2 at 2.81, 1 at 2.97 and 2 at 3.29 Å) and 10 Lu (2 at 3.41, 4 at 3.50 and 4 at 3.62 Å). Si has 9 Lu at 2.81 to 3.29 Å. The shortest Si–Si distance is 3.49 Å.", "Formation energy: −0.789 eV per atom, from hcp Lu (space group P6_3/mmc, ferromagnetic in r²SCAN+D3, unlike the real metal; the moments lower it by about 25 meV per atom) and Si (space group Fd-3m).", "Magnetism: no moments. No lower state came from starting with parallel or opposed spins.", "Band gap (r²SCAN+D3): none, so it is a metal. The density of states at the Fermi level, averaged over about 0.1 eV, is 0.45 per eV per atom."]}, "run_times": {"this_calculation": ["The learned potential PET-MAD, first guess at the structure, which DFT may not use (16 atoms): 11 s on 4 vCPUs (AMD EPYC).", "r²SCAN+D3 single point, 7 runs (16 atoms): from 19 s (150 k-points, light settings) to 47 s (150 k-points, spin-polarised, light settings) on 4 vCPUs (Intel Xeon), summing to 4.4 min.", "r²SCAN+D3 single point, 5 runs (spin-polarised, light settings): from 16 s (16 atoms, 150 k-points) to 83 s (32 atoms, 75 k-points) on 16 vCPUs, summing to 4.4 min.", "r²SCAN+D3 relaxation (16 atoms, 150 k-points, 5 steps): 11 s on 16 vCPUs (Intel Xeon).", "r²SCAN+D3 single point with band energies (16 atoms, 175 k-points, bands at 78 k-points): 13 s on 16 vCPUs (AMD EPYC).", "s-dftd3, D3 dispersion energies at several volumes (16 atoms): 2 s on 4 vCPUs (AMD EPYC).", "Together these used 95 vCPU-minutes."]}}